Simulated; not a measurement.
{"formula": "Zn4InAs3", "space_group": "R-3m", "property": "optical response and colour of a metal", "method": {"name": "r²SCAN", "program": "our DFT code", "known_error": "In our tests on 21 metals, its reflectance near 633 nm missed the measured one by 4 percentage points in the median, but by 19 to 28 in copper, TiN and AuAl₂, and in an earlier test by 38 in VN."}, "notes": ["The spectrum is that of independent particles, without local fields or spin–orbit coupling. The free electrons' damping isn't calculated, but taken as 0.1 eV. The transitions between bands are smeared by 0.1 eV, and their lifetimes, which would smooth peaks and dips, are left out.", "A reflectance is a flat surface's at normal incidence, and the colour is that of its mirror reflection in daylight. They and ε are means over polarisations. The film is free-standing and has that mean ε, and the sunlight is AM1.5G. The sphere is far smaller than the wavelength, and a value for a range is a mean over photon energy.", "The lowest plasmon is taken as the first energy at which ε₁ rises through zero with an ε₂ under 2, or under 5 if that zero is sharp. The strongest peak of energy loss can lie far higher."], "values": {"unscreened_plasma_energy_of_free_electrons_eV": 2.4, "least_unscreened_plasma_energy_over_polarisations_eV": 2.06, "polarisation_of_plasmon_and_onset": "along c", "lowest_plasmon_eV": 0.62, "interband_onset_eV": 0.77, "width_of_clear_window_above_plasmon_eV": 0.15, "reflectance_percent": {"450 nm": 48, "550 nm": 46, "633 nm": 46, "650 nm": 46}, "permittivity_at_633_nm": {"ε1": 20, "ε2": 15}, "interband_ε2": {"0.5 eV": 1.1, "0.75 eV": 1.9, "1 eV": 5.9, "1.25 eV": 5.9, "1.5 eV": 5.3, "2 eV": 15, "3 eV": 29, "5 eV": 9.8}, "colour_CIELAB": {"L*": 74, "a*": 1, "b*": -3, "C*": 3}, "sunlight_absorbed_by_an_opaque_piece_percent": 57, "daylight_through_a_10_nm_film_percent": 23, "width_of_hyperbolic_range_eV": 0.02, "absorption_of_a_small_sphere_in_water_um2_per_um3": {"400 to 700 nm": 6.4, "700 to 1350 nm": 1.9}, "mean_interband_ε2_from_800_to_2500_nm": 4.3}, "structure": {"cell": {"a": 4.139, "c": 34.349}, "sites": [["Zn", "6c", 0, 0, 0.1976], ["Zn", "6c", 0, 0, 0.4141], ["In", "3a", 0, 0, 0], ["As", "3b", 0, 0, 0.5], ["As", "6c", 0, 0, 0.2694]], "relaxed_in": "r²SCAN", "starting_structure": "a calculated one from the Open Quantum Materials Database"}, "ground_state": {"method": "r²SCAN", "program": "our DFT code", "energy_above_hull_meV_per_atom": 93, "magnetic_order": "none"}, "repeats": [{"of": "a metal's optical spectrum", "report": ["Optical spectrum by independent particles, in VASP with r²SCAN, on the structure that r²SCAN relaxed in our DFT code, without local fields or spin–orbit coupling. It takes from our DFT code what the highest bands add to ε₁. The free electrons' damping isn't calculated, but taken as 0.1 eV. VASP smears the transitions by 0.25 eV, against 0.1 in our DFT code, so more of the lowest ones' absorption can show at 0.5 eV.", "The free electrons' plasma energy is 2.46 eV (2.1 across c and 3.0 along c). The plasmon is given for light polarised along c, where the crystal conducts best. That polarisation's ε₁ first rises through zero at 0.61 eV, but with an ε₂ of 5.6 that is too damped to count as a plasmon. The lowest zero that is sharp, or has little loss, is the plasmon at 14.15 eV.", "The transitions between bands give a mean ε₂ of 1.8 at 0.5 eV, 5.9 at 1 eV, 14 at 2 eV, 26 at 3 eV and 9.7 at 5 eV. Up to 8 eV, it has a peak of 26 at 3.1 eV. For light polarised along c, their ε₂ first reaches 1 at 0.48 eV. A clear window, in which it stays under 1 just above the plasmon, is looked for only where the plasmon lies under 5 eV.", "At 633 nm (1.96 eV) the mean ε is 19 + 14i, which carries no surface plasmon at this wavelength, so that the quality −ε₁/ε₂ counts as 0, and a flat surface reflects 45%, as a mean over polarisations.", "It reflects 50% at 450 nm, 46% at 550 nm and 45% at 650 nm. In daylight that is a lightness L* of 74, with a* = 1 (red is positive and green negative) and b* = −4 (yellow is positive and blue negative), for a chroma of 4.", "An opaque piece absorbs 57% of sunlight (AM1.5G), and a free film 10 nm thick, with its ε averaged over directions, would pass 24% of daylight.", "A sphere of it in water, far smaller than the wavelength, has a cross-section for absorption, in μm² for each μm³, of 6.6 from 400 to 700 nm and 2.2 from 700 to 1350 nm, as means over photon energy. Between 0.5 and 5 eV its most prominent peak is at 0.58 eV, where it is 5.2 and ε is −3.0 + 6.1i for the polarisation that absorbs most. By 5 eV it has risen further, to 52. The sphere's plasmon needs ε₁ near −3.5 and a small ε₂.", "From 800 to 2500 nm the transitions between bands give a mean ε₂ of 5.1. Within that range their ε₂ is 1.8 at 0.5 eV, 3.4 at 0.75 eV, 5.9 at 1 eV, 6.4 at 1.25 eV and 6.8 at 1.5 eV.", "From 3.15 eV to 3.67 eV, ε₁ is negative for one polarisation and positive for another, and that is the widest of several such stretches. But to count as hyperbolic it has to be larger in size than ε₂ in both, and no such range is 0.05 eV wide. Within that stretch it comes nearest at 3.33 eV, where ε is 5.2 + 22i across c and −6.7 + 29i along c.", "These values are from the mean of the spectra on several k-meshes, whose plasma energies are 2.4, 2.5 and 2.5 eV."]}], "notes_on_the_results": {"notes": ["The free electrons' plasma energy is 2.40 eV (2.1 across c and 3.0 along c). The plasmon is given for light polarised along c, where the crystal conducts best. With the transitions between bands, the lowest plasmon lies at 0.62 eV, where that polarisation's ε₁ rises through zero and ε₂, with the free electrons' part, is 4.1. With such a loss a zero counts only if its width is under a fifth of its energy, and this one's width is 0.10 eV, which depends on the assumed damping. By axis, the lowest plasmons are: none under 8 eV (a zero at 0.47 eV is too damped) across c and 0.62 eV along c.", "Up to 8 eV, the mean ε₂ of the transitions between bands has local peaks of 7.3 at 1.1 eV and 29 at 3.1 eV. For light polarised along c, the ε₂ of the transitions between bands first reaches 1 at 0.77 eV. It stays under 1 from the plasmon up to 0.77 eV, which is a clear window of 0.15 eV.", "Between 0.5 and 5 eV, a small sphere of it in water absorbs with its most prominent peak at 0.59 eV, where its cross-section for each volume is 5.6 μm² per μm³ and ε is −2.7 + 4.7i for the polarisation that absorbs most. By 5 eV that cross-section has risen further, to 50. The sphere's plasmon needs ε₁ near −3.5 and a small ε₂.", "From 3.09 eV to 3.64 eV, ε₁ is negative for one polarisation and positive for another, and that is the widest of several such stretches. But to count as hyperbolic it has to be larger in size than ε₂ in both, and no such range is 0.05 eV wide. Within that stretch it comes nearest at 3.24 eV, where ε is 6.7 + 23i across c and −9.8 + 33i along c."]}, "run_times": {"this_property": ["Our DFT code, r²SCAN single point with independent-particle optics (8 atoms, 432 k-points, 49 empty bands, k·p interpolation between the k-points): 27 min on 4 vCPUs (AMD EPYC)."]}}